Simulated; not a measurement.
{"formula": "Ti2InC", "space_group": "P6_3/mmc", "property": "the optical frequencies, with the atoms that move in each", "method": {"name": "lattice dynamics at Γ, starting from the crystal as relaxed in HSE06", "program": "our DFT code", "run_in": "HSE06", "as_run": ["Our DFT code calculated the vibrations at Γ from displacements in HSE06, for the relaxed crystal. No second code here has checked a metal's vibrations in a hybrid."], "in_general": "The harmonic frequencies at the zone centre of the primitive cell are calculated in the ground state's own method and magnetic order, for a metal or an insulator. They leave out the longitudinal shift, anharmonicity and the rest of the zone, so they can't show that a crystal is stable. Against 15 or more crystals' measurements, r²SCAN's and HSE06's highest frequency was typically 2 or 3% off, more if soft. Our DFT code gives the force constants, or VASP the forces on displaced atoms, from which our own scripts take them. The scripts impose the crystal's symmetry and the acoustic sum rule, and find the modes."}, "notes": ["Our DFT code calculated the vibrations at Γ from displacements in HSE06, for the relaxed crystal. No second code here has checked a metal's vibrations in a hybrid."], "values": {"lowest_optical_vibration_at_Γ_in_cm⁻¹": 68, "highest_vibration_at_Γ_without_the_longitudinal_shift_in_cm⁻¹": 653}, "structure": {"cell": {"a": 3.115, "c": 14.125}, "sites": [["Ti", "4f", "1/3", "2/3", 0.5779], ["In", "2c", "1/3", "2/3", 0.25], ["C", "2a", 0, 0, 0]], "relaxed_in": "HSE06", "starting_structure": "a calculated one from the Materials Project"}, "notes_on_the_results": {"notes": ["Optical vibrations at Γ in cm⁻¹, each with the element that has the largest share of its kinetic energy: 68 (×2, 100% In), 88 (×2, 89% Ti), 100 (×2, 48% In), 130 (98% In), 148 (90% Ti), 199 (48% In), 270 (×2, 100% Ti), 275 (×2, 100% Ti), 384 (100% Ti), 394 (98% Ti), 603 (89% C), 613 (90% C), 651 (×2, 89% C), 653 (×2, 89% C).", "Each element's frequency in cm⁻¹, if one of its atoms moved in every primitive cell, all in step, with the other atoms held, as a root mean square over sites and directions: Ti 277, In 99 and C 604. That leaves out the forces between an atom and its own copies, the nearest 3.1 Å away, so an atom that moved alone could be far faster. The root mean square of all the frequencies at Γ, with the three acoustic ones as zero, is 363 cm⁻¹."]}, "run_times": {"this_calculation": ["Our DFT code, HSE06 finite-difference Γ-point phonons with their ground state (8 atoms, 1,024 k-points): 20 min on 32 vCPUs (AMD EPYC).", "Our DFT code, r²SCAN single point with band energies (8 atoms, 507 k-points, bands at 164 k-points): 11 s on 4 vCPUs (AMD EPYC).", "Together these used 11 vCPU-hours."]}}